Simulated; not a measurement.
{"formula": "Li2NpSe3", "space_group": "Cmmm", "property": "Mössbauer parameters", "of": {"nucleus": "237Np"}, "method": {"name": "r²SCAN", "program": "dft", "known_error": "In our tests its isomer shifts missed 6 measured ones by 6 mm/s on average, of a range of 92."}, "notes": ["The parameters are for atoms at rest. They are calculated with harder PAW data than usual. Velocities are for the γ ray of 59.54 keV. The coupling is eQVzz, for the ground level's tabulated quadrupole moment Q of +3886 mb (Stone, IAEA, INDC(NDS)-0833, 2021).", "The isomer shift is against NpAl₂, from the density at the nucleus by a straight line that is fitted to the measured shifts of 6 sites. So few sites, of which only one is in a metal, make the known error itself unsure. The one of Np(VI) was missed by 16 mm/s when it was left out of the fit. We haven't compared this nucleus's calculated couplings with measured ones.", "Spin–orbit coupling is left out, which can move the gradients at and beside Np. In our tests it moved some heavy elements' by next to nothing, and Bi's in Bi₂Se₃ by over half.", "The gradients are those of the magnetic state, whose order, uneven filling of the orbitals or slight distortion can give a site a gradient or an asymmetry that the structure's symmetry forbids.", "The remaining notes are on the crystal's structure and ground state.", "A partly filled 5f shell has several states in r²SCAN, and a calculation can end in one that is up to 0.1 eV per atom above the lowest, with another gap and another ranking of the magnetic orders.", "The ground state's moments on neptunium are the spins alone, without the orbital moments that spin–orbit coupling brings. The real moments on neptunium, and their order, may be quite different, or they may vanish.", "r²SCAN puts the filled 5f levels of neptunium too high and the empty ones too low, so the real gap may be much wider than r²SCAN's.", "r²SCAN can choose the wrong magnetic order, or give one to a crystal that really has none."], "structure": {"cell": {"a": 5.666, "b": 12.508, "c": 4.189}, "sites": [["Li", "4i", 0, 0.1388, 0], ["Np", "2c", 0.5, 0, 0.5], ["Se", "2d", 0, 0, 0.5], ["Se", "4i", 0, 0.3502, 0]], "relaxed_in": "r²SCAN", "starting_structure": "a calculated one, made by putting other elements into a structure from the Materials Project or the Crystallography Open Database and relaxing it with the learned potential PET-OMat"}, "values": {"sites": {"Np": {"isomer_shift_mm_per_s": 0, "quadrupole_coupling_mm_per_s": null}}}, "ground_state": {"method": "r²SCAN", "program": "dft", "energy_above_hull_meV_per_atom": 14, "magnetic_order": "antiferromagnetic"}, "notes_on_the_results": {"notes": ["At Np the calculation gives a quadrupole coupling eQVzz of −31.82 mm/s, from Vzz = −16.3 along c and η = 0.49, with Vzz in 10²¹ V/m².", "No quadrupole coupling is given as a value, since the f shell may be partly filled, and this calculation can't be relied on for which of its orbitals are filled.", "No hyperfine field is given, since at Np it usually comes mostly from the 5f electrons' orbital moment, which needs spin–orbit coupling.", "The remaining notes are on the crystal's structure and ground state.", "The crystal lies 14 meV per atom above another structure of this formula, one from Alexandria in space group Fddd."]}, "run_times": {"this_property": ["r²SCAN single point with electric field gradients (12 atoms, 140 k-points, spin-polarised, 800 eV cutoff): 9.0 min on 16 vCPUs (Intel Xeon)."]}}